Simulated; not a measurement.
{"formula": "PdPb2", "space_group": "I4/mcm", "property": "sound speeds, the Debye temperature, and rough estimates of the thermal conductivity", "method": {"name": "Christoffel's equation for sound, starting from the crystal as relaxed in BEEF-vdW", "program": "VASP 6.6.1", "run_in": "BEEF-vdW", "by_quantity": ["Debye temperature, longitudinal speed of sound, transverse speed of sound: BEEF-vdW, from the elastic constants"], "in_general": "The elastic constants, from strained cells in the ground state's own method, give the speeds and the Debye temperature. Cahill's model gives the conductivity of a glass, and Slack's formula a rough one for the crystal, with no scattering calculated and the anharmonicity guessed from Poisson's ratio. In our test on 51 measured crystals, with r²SCAN's elastic constants, Slack's was typically off by a factor of 2.6, either way. The ground state's own program gives the stresses. Our own scripts fit the elastic constants to them, and apply the published formulas."}, "values": {"longitudinal_sound_speed_of_a_polycrystal_in_km/s": 2.59, "shear_sound_speed_of_a_polycrystal_in_km/s": 1.14, "Debye_mean_of_the_sound_speeds_in_km/s": 1.27, "highest_sound_speed_in_any_direction_in_km/s": 2.72, "lowest_sound_speed_in_any_direction_in_km/s": 0.94, "acoustic_impedance_of_a_polycrystal_in_MRayl": 29.5, "Debye_temperature_from_the_elastic_constants_in_K": 129, "least_lattice_thermal_conductivity_at_300_K_by_Cahill's_model_in_W/(m_K)": 0.31, "lattice_thermal_conductivity_at_300_K_by_Slack's_formula_in_W/(m_K)": null}, "structure": {"cell": {"a": 7.113, "c": 6.011}, "sites": [["Pd", "4a", 0, 0, 0.25], ["Pb", "8h", 0.1629, 0.6629, 0]], "relaxed_in": "BEEF-vdW", "starting_structure": "a measured one from the Crystallography Open Database"}, "notes_on_the_results": {"notes": ["Sound, from the elastic constants by VASP's BEEF-vdW: in a polycrystal 2.59 km/s lengthwise and 1.14 in shear, from a bulk modulus of 56.7 GPa, a shear modulus of 14.7 GPa and a density of 11.37 g/cm³. Its acoustic impedance is 29.5 MRayl.", "The three waves' speeds in km/s are 2.72, 1.24 and 0.94 along a; 2.68, 0.94 and 0.94 along c. Over all directions they range from 0.94 to 2.72.", "Debye temperature: 129 K, from a mean speed of 1.27 km/s, which is over the single crystal's directions and weights the slowest waves most.", "Cahill's model gives 0.31 W/(m K) at 300 K for the conductivity that its lattice would have as a glass, which is roughly the least that it could have.", "In BEEF-vdW it is a metal, whose electrons carry and scatter heat, so Slack's estimate is left out."]}, "run_times": {"this_calculation": ["The learned potential PET-OMat, finite-difference Hessian to precondition DFT's relaxation, 4 runs (6 atoms): 9 to 10 s each on 4 vCPUs (AMD EPYC), summing to 39 s.", "VASP, BEEF-vdW relaxation in a fixed cell for the elastic constants, 4 runs (6 atoms, 12×12×12 k-mesh): from 19 min (3 steps) to 38 min (5 steps) on 16 vCPUs, summing to 1.9 h.", "Together these used 31 vCPU-hours."]}}